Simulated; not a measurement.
{"formula": "Cs3LiPa2Se6", "space_group": "C2/m", "property": "band gap", "method": {"name": "HSE06, without phonons or spin–orbit coupling", "program": "dft", "known_error": "We have no test on such magnets, and in our tests on four magnetic dioxides of actinides HSE06 missed the measured gap by 0.3 eV on average."}, "notes": ["Spin–orbit coupling, which is left out, splits a partly filled f shell, and may change this gap markedly.", "Coordinates of k are in the reciprocal axes of the conventional cell.", "The remaining notes are on the crystal's structure and ground state.", "Few compounds of Pa have been made, so a missing competing phase is likelier than usual.", "A partly filled 5f shell has several states in r²SCAN, and a calculation can end in one that is up to 0.1 eV per atom above the lowest, with another gap and another ranking of the magnetic orders.", "r²SCAN puts the filled 5f levels of protactinium too high and the empty ones too low, so the real gap may be much wider than r²SCAN's.", "r²SCAN+rVV10 can choose the wrong magnetic order, or give one to a crystal that really has none."], "caution": "The crystal's structure or ground state is in some doubt; see the notes after the results.", "values": {"band_gap_eV": 2.23, "gap_type": "direct", "valence_top_at": "zone-boundary point k = (0.5, 0.5, −0.5)", "conduction_bottom_at": "zone-boundary point k = (0.5, 0.5, −0.5)", "least_direct_gap_eV": 2.23, "band_gap_with_spin_orbit_eV": null}, "structure": {"cell": {"a": 7.404, "b": 12.855, "c": 8.63, "beta": 106.39}, "sites": [["Cs", "2a", 0, 0, 0], ["Cs", "4g", 0, 0.3418, 0], ["Li", "2d", 0, 0.5, 0.5], ["Pa", "4h", 0, 0.1671, 0.5], ["Se", "4i", 0.2177, 0, 0.683], ["Se", "8j", 0.2363, 0.3262, 0.6894]], "relaxed_in": "r²SCAN+rVV10", "starting_structure": "a calculated one from the Alexandria database"}, "ground_state": {"method": "r²SCAN+rVV10", "program": "dft", "energy_above_hull_meV_per_atom": 18, "band_gap_eV": 0.79, "band_gap_with_spin_orbit_eV": 0.63, "magnetic_order": "antiferromagnetic"}, "notes_on_the_results": {"notes": ["The valence bands are as high at the zone-boundary point k = (0, 1, 0), to within 0.01 eV.", "HSE06 with spin–orbit coupling isn't set up here for magnets. The change that the coupling makes in r²SCAN+rVV10 would leave a gap of 2.07 eV, but what it does to this partly filled shell there needn't hold in HSE06.", "The remaining notes are on the crystal's structure and ground state.", "The ground state's moments on protactinium are the spins alone, without the orbital moments that spin–orbit coupling brings. The real moments on protactinium, and their order, may be quite different, or they may vanish."]}, "run_times": {"this_property": ["HSE06 single point with band energies, 2 runs (12 atoms, 3×3×3 k-mesh, bands at 5 k-points, spin-polarised): 7.8 to 9.8 min each on 16 vCPUs (Intel Xeon).", "PBEsol+U single point, 2 runs (12 atoms, 8 k-points, spin-polarised): 34 to 59 s each on 4 vCPUs (Intel Xeon).", "PBEsol+U search for the lowest filling of the orbitals (12 atoms, 8 k-points, spin-polarised, light settings): 48 s on 4 vCPUs (Intel Xeon).", "Together these used 4.9 vCPU-hours."]}}